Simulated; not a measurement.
{"formula": "Ni6InTe2", "space_group": "I4mm", "property": "electric field gradients and quadrupole couplings", "method": {"name": "r²SCAN", "program": "our DFT code", "known_error": "In our tests on 74 crystals, none a known magnet or with a U, 83 quadrupole couplings lay typically 10% from the measured ones, but small ones can be far off, and in four salts with nearly degenerate d orbitals Fe's Mössbauer splittings were mostly 1.6 to 3 times too large."}, "notes": ["The gradients are for atoms at rest. Vzz is the tensor's principal value of largest size. A coupling is the size of eQVzz/h, for the isotope's tabulated quadrupole moment Q (Stone, IAEA, INDC(NDS)-0833, 2021). A site's number counts its element's sites in the structure's order.", "Spin–orbit coupling is left out, which can move the gradients at and beside In and Te. In our tests it moved some heavy elements' by next to nothing, and Bi's in Bi₂Se₃ by over half.", "The gradient at Ni1, Ni2, Ni3 and Ni4 is less sure than the known error says. In our repeats of gradients over 0.3 × 10²¹ V/m² that passed our other checks, our DFT code's and VASP's sizes differed by over a quarter at 17 of 48 sites of Ni and 12 of 44 of Ir, against 4% of all others.", "The gradients are those of the magnetic state, whose order, uneven filling of the orbitals or slight distortion can give a site a gradient or an asymmetry that the structure's symmetry forbids. Where it makes a site's atoms differ, the largest is given. An NQR line leaves out the hyperfine field of that order, which would split it."], "caution": "Some of these results are doubtful; see the notes after them.", "values": {"sites": {"Ni1": {"Vzz_1e21_V_per_m2": -1.94, "asymmetry": 0.0, "isotope": "61Ni", "quadrupole_coupling_size_MHz": 7.6, "highest_NQR_line_MHz": 3.8}, "Ni2": {"Vzz_1e21_V_per_m2": -3.23, "asymmetry": 0.0, "isotope": "61Ni", "quadrupole_coupling_size_MHz": 12.7, "highest_NQR_line_MHz": 6.33}, "Ni3": {"Vzz_1e21_V_per_m2": -2.65, "asymmetry": 0.35, "isotope": "61Ni", "quadrupole_coupling_size_MHz": 10.4, "highest_NQR_line_MHz": 5.3}, "Ni4": {"Vzz_1e21_V_per_m2": 1.67, "asymmetry": 0.94, "isotope": "61Ni", "quadrupole_coupling_size_MHz": 6.53, "highest_NQR_line_MHz": 3.71}, "In": {"Vzz_1e21_V_per_m2": -1.63, "asymmetry": 0.0, "Vzz_axis": "along c", "isotope": "115In", "quadrupole_coupling_size_MHz": 30.5, "highest_NQR_line_MHz": 5.09}, "Te1": {"Vzz_1e21_V_per_m2": -1.76, "asymmetry": 0.0}, "Te2": {"Vzz_1e21_V_per_m2": -12.2, "asymmetry": 0.0}}}, "structure": {"cell": {"a": 3.761, "c": 19.253}, "sites": [["Ni", "2a", 0, 0, 0], ["Ni", "2a", 0, 0, 0.3064], ["Ni", "4b", 0, 0.5, 0.0938], ["Ni", "4b", 0, 0.5, 0.4042], ["In", "2a", 0, 0, 0.4989], ["Te", "2a", 0, 0, 0.1761], ["Te", "2a", 0, 0, 0.8152]], "relaxed_in": "r²SCAN", "starting_structure": "a calculated one, made by putting other elements into a structure from the Materials Project or the Crystallography Open Database and relaxing it with the learned potential PET-OMat"}, "ground_state": {"method": "r²SCAN", "program": "our DFT code", "energy_above_hull_meV_per_atom": 38, "magnetic_order": "antiferromagnetic", "kind_of_order_is_decided_in_this_method": false}, "notes_on_the_results": {"notes": ["By Löwdin's projections, In's p orbital along the axis of Vzz holds 0.94 electrons, and the two across it 0.87 each on average. These counts move charge from anions to cations, so they compare only between sites with like neighbours, and to about 0.03 electron. In our tests an imbalance of under 0.2 electron followed the gradient poorly.", "At Ni1, Ni2, Ni3, Ni4, Te1 and Te2, a coarser mesh of k-points may change the gradient by up to a quarter, or by 0.04 × 10²¹ V/m² where it is small.", "Where the asymmetry is near 1, Vzz's sign and axis say little.", "The remaining notes are on the crystal's structure and ground state.", "The magnetic order is undecided, since the lowest states are too close to rank with confidence. DFT often gives a metal weak moments that the real one lacks, so this one's may not be real."]}, "run_times": {"this_property": ["Our DFT code, r²SCAN single point with electric field gradients, 2 runs (18 atoms, spin-polarised): 80 s (507 k-points) and 2.0 min (676 k-points) on 16 vCPUs (AMD EPYC).", "Our DFT code, r²SCAN single point (18 atoms, 392 k-points, spin-polarised): 88 s on 16 vCPUs (AMD EPYC).", "Together these used 77 vCPU-minutes."]}}